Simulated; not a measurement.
{"material": "amorphous Sc₂O₃ on monolayer MoSe₂", "family": "amorphous insulators on monolayer channels", "design": {"channel": "MoSe2", "host": "Sc", "guest": null, "share": 0.5, "nitrogen": 0}, "what": "one periodic stack of amorphous Sc₂O₃ and monolayer MoSe₂, with two interfaces", "formula": "Mo12Sc50H8O79Se24", "method": "A stack is periodic, with one perfect trigonal prismatic sheet of 12 formula units between the two faces of a film of the insulator. The film was melted and quenched alone by the learned potential PET-MAD, with every mass set to 25 u, and four hydrogens on each face, which extra anions balance (two H₂O in an oxide). Restraints kept it within 21 Å, the anions apart, and each hydrogen on an anion near its face. That potential, with D3's dispersion, laid the sheet on the film and set the stack's height. Then r²SCAN+rVV10 relaxed its atoms for up to about eight steps at Γ, and r²SCAN at one other k-point lined up the sheet and the film's middle by the potentials at their atoms. The insulator's edges are medians over 6 cells of the glass alone, which PET-MAD quenched and r²SCAN relaxed. They are from PBE0 with 1/ε∞ of exact exchange, in one snapshot of PET-MAD's zero-point and 300 K vibrations. The sheet is cut from the 2H crystal, as r²SCAN+rVV10 relaxes that. Its edges are the free sheet's in HSE06, each moved as spin–orbit coupling moves r²SCAN's. The code is our DFT code, but for the crystal, the spin–orbit shifts and the glass's ε∞, which are VASP's.", "check_against_measurements": {"summary": "This method failed its check, against 20 barriers for holes by photoemission on MoS₂ and WS₂ of one or more layers. A change of insulator was 1.31 eV off (root mean square), where 0.5 was allowed and predicting no change gives 1.28. The values were 1.0 eV off, and the worst, one each of TiO₂ and ZnO, 2.5 eV. Three changes of channel on silica were 0.95 eV off, against 0.57. Six conduction edges by internal photoemission were from 0.4 eV too low to 1.4 eV too high. These figures are from before hydrogen was tethered to the anions in the melt. The channel's gap, which the barrier for electrons subtracts, is unchecked, as are the density, the permittivity and the bonds.", "properties": {}}, "caveats": ["The barriers rest on the dipoles of the film's faces, which the potential and the assumed amount of hydrogen set, and the standard errors leave that out. The potential feels no long-range field, and nothing keeps a film unpolarised. So a stack's barriers are for the film's middle, between faces whose own can differ by 2 eV. An insulator that is grown on a sheet may meet it quite differently, and its screening of the sheet's gap isn't included.", "A stack has a gap if r²SCAN gives it over 0.3 eV at its one k-point. The others are averaged in, and the mean is unsound if they are the majority.", "By our own rule, a cell is partly crystallised if its cations' strongest Bragg peak is over half a perfect crystal's. Glassy ones have 0.15 to 0.4 of it, and some lie between.", "The hybrid's gaps of these glasses can miss those of real films by about 2 eV either way. Silica's is 9.9 eV against a measured 8.9 (Afanas'ev and Stesmans, 2000).", "The quick quench leaves defects in some films, such as molecules of water, or silicon with under four anions."], "this_stack": {"electron_barrier_ev": 2.182, "hole_barrier_ev": 1.796, "r2scan_gap_at_one_k_point_ev": 1.984}, "mean_of_all_stacks": {"electron_barrier_ev": 2.256, "hole_barrier_ev": 1.722, "percent_with_a_gap": 100.0}, "partly_crystallised": false, "strongest_bragg_peak_of_the_cations": 0.231, "closest_pair_across_without_hydrogen": {"atoms": "Se–O", "angstrom": 2.98}, "hydrogens_on_no_anion": 0, "quench_ps": 14.1, "structure_from_learned_potential": {"lattice_angstrom": [[11.46, 0.0, 0.0], [-5.73, 9.924, 0.0], [0.0, 0.0, 22.609]], "sites_fractional": [["Mo", 0.1626, 0.6538, 0.0611], ["Se", 0.8304, 0.32, 0.9874], ["Se", 0.8291, 0.3192, 0.1344], ["Mo", 0.3316, 0.9863, 0.0628], ["Se", 0.9963, 0.6539, 0.988], ["Se", 0.9951, 0.65, 0.135], ["Mo", 0.1633, 0.1524, 0.0631], ["Se", 0.8321, 0.8195, 0.9917], ["Se", 0.8286, 0.8194, 0.1353], ["Mo", 0.3297, 0.4853, 0.0616], ["Se", 0.996, 0.1514, 0.9896], ["Se", 0.9962, 0.1539, 0.1358], ["Mo", 0.4953, 0.8186, 0.0617], ["Se", 0.1633, 0.486, 0.9887], ["Se", 0.1635, 0.4879, 0.1336], ["Mo", 0.4961, 0.3193, 0.062], ["Se", 0.1639, 0.9832, 0.992], ["Se", 0.1652, 0.9865, 0.1366], ["Mo", 0.6615, 0.6509, 0.0627], ["Se", 0.3282, 0.3173, 0.9888], ["Se", 0.33, 0.3199, 0.1357], ["Mo", 0.8292, 0.9872, 0.0627], ["Se", 0.4969, 0.6521, 0.9887], ["Se", 0.4945, 0.6517, 0.135], ["Mo", 0.6633, 0.1535, 0.0609], ["Se", 0.3305, 0.8205, 0.9881], ["Se", 0.3289, 0.8194, 0.1345], ["Mo", 0.8299, 0.486, 0.061], ["Se", 0.4958, 0.1531, 0.9886], ["Se", 0.4985, 0.1539, 0.1353], ["Mo", 0.9979, 0.818, 0.0637], ["Se", 0.6624, 0.4864, 0.9886], ["Se", 0.6632, 0.4848, 0.1352], ["Mo", 0.9959, 0.3196, 0.0616], ["Se", 0.6626, 0.9847, 0.9882], ["Se", 0.6615, 0.9873, 0.1348], ["O", 0.3591, 0.8146, 0.6829], ["O", 0.0419, 0.2522, 0.817], ["O", 0.5289, 0.5161, 0.5923], ["O", 0.077, 0.6659, 0.2648], ["O", 0.7271, 0.8204, 0.8645], ["Sc", 0.9403, 0.2915, 0.3387], ["Sc", 0.8346, 0.8159, 0.7907], ["Sc", 0.3273, 0.81, 0.5223], ["O", 0.4721, 0.2366, 0.5745], ["O", 0.324, 0.419, 0.5054], ["Sc", 0.1984, 0.2546, 0.4552], ["O", 0.6514, 0.8195, 0.25], ["O", 0.7259, 0.91, 0.7625], ["O", 0.4653, 0.6532, 0.7137], ["O", 0.7626, 0.1386, 0.8305], ["O", 0.212, 0.1903, 0.2848], ["Sc", 0.3518, 0.9396, 0.7417], ["Sc", 0.6119, 0.6348, 0.6762], ["Sc", 0.7174, 0.9675, 0.3075], ["O", 0.2683, 0.9054, 0.5901], ["O", 0.5997, 0.4479, 0.6879], ["O", 0.8463, 0.9061, 0.3738], ["O", 0.058, 0.2829, 0.5057], ["O", 0.9977, 0.9966, 0.7672], ["Sc", 0.6357, 0.9282, 0.8341], ["O", 0.1336, 0.9917, 0.3667], ["Sc", 0.4315, 0.9258, 0.3153], ["O", 0.1688, 0.8153, 0.4819], ["O", 0.1496, 0.5426, 0.8415], ["Sc", 0.4442, 0.0602, 0.6111], ["Sc", 0.7781, 0.493, 0.7394], ["O", 0.4809, 0.1261, 0.6985], ["Sc", 0.0544, 0.6607, 0.8071], ["O", 0.1131, 0.3961, 0.2714], ["O", 0.1536, 0.1176, 0.5971], ["O", 0.0459, 0.5001, 0.3604], ["Sc", 0.2419, 0.3551, 0.3252], ["O", 0.6299, 0.3254, 0.7796], ["O", 0.4653, 0.0242, 0.5093], ["Sc", 0.5487, 0.4466, 0.3869], ["O", 0.6172, 0.0691, 0.2963], ["O", 0.3878, 0.7691, 0.2578], ["Sc", 0.655, 0.2507, 0.3384], ["Sc", 0.3384, 0.5705, 0.7872], ["Sc", 0.0159, 0.4525, 0.6905], ["Sc", 0.4011, 0.686, 0.403], ["O", 0.5822, 0.0033, 0.6105], ["Sc", 0.0365, 0.2094, 0.6008], ["Sc", 0.135, 0.9542, 0.8107], ["O", 0.4976, 0.8216, 0.481], ["Sc", 0.9016, 0.1162, 0.7545], ["O", 0.5401, 0.6234, 0.4259], ["O", 0.9692, 0.5057, 0.4855], ["O", 0.3367, 0.5533, 0.3368], ["O", 0.9908, 0.8947, 0.2659], ["O", 0.1471, 0.0827, 0.8797], ["Sc", 0.3358, 0.3188, 0.5931], ["O", 0.7407, 0.1008, 0.6984], ["Sc", 0.3116, 0.624, 0.6549], ["Sc", 0.1878, 0.4801, 0.5361], ["Sc", 0.6971, 0.8244, 0.4348], ["O", 0.518, 0.3095, 0.3189], ["O", 0.3709, 0.6611, 0.569], ["O", 0.9663, 0.3442, 0.6124], ["Sc", 0.2106, 0.6104, 0.2951], ["Sc", 0.5761, 0.01, 0.4393], ["Sc", 0.1164, 0.7714, 0.6505], ["O", 0.8976, 0.1209, 0.2925], ["Sc", 0.6726, 0.9216, 0.5606], ["Sc", 0.1543, 0.0971, 0.6929], ["O", 0.2361, 0.8489, 0.8127], ["O", 0.8882, 0.3211, 0.7487], ["O", 0.7797, 0.2189, 0.4045], ["Sc", 0.5894, 0.9007, 0.6943], ["O", 0.3123, 0.9879, 0.2854], ["Sc", 0.2085, 0.2505, 0.8275], ["O", 0.1957, 0.5258, 0.7253], ["O", 0.8411, 0.0984, 0.5748], ["Sc", 0.1435, 0.9588, 0.5404], ["Sc", 0.1118, 0.6543, 0.4271], ["O", 0.4399, 0.7444, 0.8413], ["O", 0.0067, 0.7158, 0.37], ["Sc", 0.4554, 0.2966, 0.7418], ["Sc", 0.3349, 0.1473, 0.3346], ["O", 0.3695, 0.4187, 0.8014], ["Sc", 0.6342, 0.4073, 0.6053], ["O", 0.3288, 0.269, 0.6763], ["O", 0.2508, 0.6196, 0.467], ["Sc", 0.8459, 0.7435, 0.5386], ["O", 0.6638, 0.8172, 0.6373], ["O", 0.7445, 0.4668, 0.3728], ["Sc", 0.4909, 0.6051, 0.5218], ["O", 0.7879, 0.3967, 0.6518], ["O", 0.8176, 0.6772, 0.4537], ["O", 0.5701, 0.8731, 0.3739], ["Sc", 0.1232, 0.8436, 0.3024], ["O", 0.3442, 0.3129, 0.3905], ["O", 0.2787, 0.7595, 0.3634], ["Sc", 0.9148, 0.5393, 0.3177], ["Sc", 0.9749, 0.8496, 0.4159], ["O", 0.2596, 0.1312, 0.4877], ["O", 0.1167, 0.6017, 0.6109], ["O", 0.7411, 0.0126, 0.4733], ["Sc", 0.9302, 0.3452, 0.8339], ["O", 0.887, 0.4934, 0.8251], ["O", 0.6859, 0.7666, 0.5234], ["O", 0.1742, 0.9275, 0.7079], ["O", 0.8269, 0.3482, 0.292], ["O", 0.0834, 0.2432, 0.3795], ["O", 0.7608, 0.6661, 0.7345], ["O", 0.7593, 0.2856, 0.5379], ["O", 0.9992, 0.6181, 0.7184], ["O", 0.478, 0.0996, 0.3935], ["O", 0.9988, 0.7995, 0.5969], ["O", 0.9765, 0.9202, 0.4967], ["Sc", 0.9219, 0.4819, 0.5722], ["Sc", 0.7662, 0.2004, 0.621], ["O", 0.9729, 0.7773, 0.8276], ["Sc", 0.4487, 0.18, 0.4795], ["O", 0.5301, 0.9744, 0.7752], ["Sc", 0.6637, 0.1755, 0.76], ["O", 0.2755, 0.1471, 0.7786], ["Sc", 0.8589, 0.2148, 0.488], ["Sc", 0.7829, 0.4865, 0.4615], ["O", 0.0262, 0.1723, 0.6864], ["O", 0.5767, 0.3768, 0.4626], ["O", 0.7854, 0.5431, 0.5541], ["O", 0.221, 0.4048, 0.6112], ["Sc", 0.0257, 0.061, 0.3193], ["H", 0.6685, 0.7457, 0.2514], ["H", 0.0809, 0.3523, 0.2337], ["H", 0.9442, 0.869, 0.2286], ["H", 0.4679, 0.763, 0.2482], ["H", 0.3761, 0.7769, 0.8434], ["H", 0.1757, 0.5632, 0.8826], ["H", 0.0689, 0.0566, 0.904], ["H", 0.722, 0.777, 0.9016]]}, "structure_after_r2scan": {"lattice_angstrom": [[11.46, 0.0, 0.0], [-5.73, 9.924, 0.0], [0.0, 0.0, 22.609]], "sites_fractional": [["Mo", 0.115, 0.5794, 0.0594], ["Se", 0.7843, 0.2485, 0.9857], ["Se", 0.7825, 0.2453, 0.1336], ["Mo", 0.2845, 0.913, 0.06], ["Se", 0.9493, 0.5806, 0.9864], ["Se", 0.9498, 0.5771, 0.1347], ["Mo", 0.1171, 0.0796, 0.0609], ["Se", 0.7835, 0.743, 0.9904], ["Se", 0.7838, 0.7465, 0.1351], ["Mo", 0.285, 0.4139, 0.0608], ["Se", 0.9489, 0.0772, 0.9872], ["Se", 0.9496, 0.0797, 0.1345], ["Mo", 0.4496, 0.7458, 0.0599], ["Se", 0.1165, 0.4113, 0.9865], ["Se", 0.1147, 0.4118, 0.1317], ["Mo", 0.4505, 0.2461, 0.0609], ["Se", 0.1159, 0.9107, 0.9882], ["Se", 0.1202, 0.9138, 0.1345], ["Mo", 0.615, 0.5778, 0.0622], ["Se", 0.285, 0.2482, 0.9881], ["Se", 0.284, 0.2466, 0.1347], ["Mo", 0.7829, 0.913, 0.0611], ["Se", 0.4514, 0.5793, 0.987], ["Se", 0.4488, 0.5806, 0.1352], ["Mo", 0.6165, 0.0809, 0.059], ["Se", 0.2833, 0.7461, 0.986], ["Se", 0.2815, 0.7446, 0.1327], ["Mo", 0.7836, 0.4133, 0.0603], ["Se", 0.4491, 0.0805, 0.986], ["Se", 0.4512, 0.079, 0.134], ["Mo", 0.9516, 0.7451, 0.0621], ["Se", 0.616, 0.4134, 0.9874], ["Se", 0.6169, 0.4112, 0.1351], ["Mo", 0.9481, 0.2441, 0.0597], ["Se", 0.617, 0.9133, 0.9863], ["Se", 0.6153, 0.9151, 0.1329], ["O", 0.3772, 0.8325, 0.6825], ["O", 0.0515, 0.2638, 0.8185], ["O", 0.5403, 0.5333, 0.5927], ["O", 0.0882, 0.6894, 0.2635], ["O", 0.7582, 0.8555, 0.8659], ["Sc", 0.9527, 0.3157, 0.3389], ["Sc", 0.8498, 0.8352, 0.7899], ["Sc", 0.3379, 0.8267, 0.5234], ["O", 0.4834, 0.2549, 0.5747], ["O", 0.3353, 0.4385, 0.506], ["Sc", 0.21, 0.2739, 0.4552], ["O", 0.664, 0.8331, 0.2535], ["O", 0.7385, 0.9263, 0.7622], ["O", 0.4748, 0.6644, 0.7154], ["O", 0.7749, 0.1556, 0.8318], ["O", 0.2247, 0.215, 0.2853], ["Sc", 0.3672, 0.954, 0.7412], ["Sc", 0.6216, 0.6491, 0.6769], ["Sc", 0.7291, 0.9872, 0.3086], ["O", 0.2792, 0.9214, 0.5907], ["O", 0.6123, 0.4626, 0.6877], ["O", 0.8567, 0.9278, 0.3743], ["O", 0.0705, 0.301, 0.506], ["O", 0.0124, 0.014, 0.765], ["Sc", 0.6507, 0.946, 0.8346], ["O", 0.1448, 0.0162, 0.3671], ["Sc", 0.4429, 0.9475, 0.3157], ["O", 0.1799, 0.8352, 0.4824], ["O", 0.1592, 0.5594, 0.8441], ["Sc", 0.4559, 0.0766, 0.6093], ["Sc", 0.7904, 0.5112, 0.7392], ["O", 0.493, 0.1433, 0.6975], ["Sc", 0.0664, 0.6753, 0.8064], ["O", 0.1271, 0.4214, 0.2728], ["O", 0.1677, 0.1368, 0.5976], ["O", 0.0572, 0.5244, 0.3599], ["Sc", 0.2555, 0.3798, 0.3262], ["O", 0.6444, 0.341, 0.7792], ["O", 0.4748, 0.0427, 0.5106], ["Sc", 0.5624, 0.4695, 0.3878], ["O", 0.6292, 0.0896, 0.297], ["O", 0.3998, 0.794, 0.2563], ["Sc", 0.667, 0.2716, 0.338], ["Sc", 0.3462, 0.5916, 0.7913], ["Sc", 0.028, 0.4698, 0.69], ["Sc", 0.4123, 0.7069, 0.4036], ["O", 0.5955, 0.0222, 0.6106], ["Sc", 0.0483, 0.2272, 0.6003], ["Sc", 0.1506, 0.9697, 0.8082], ["O", 0.5097, 0.8414, 0.4819], ["Sc", 0.9162, 0.1337, 0.7541], ["O", 0.5519, 0.6433, 0.4262], ["O", 0.9826, 0.5219, 0.4859], ["O", 0.3498, 0.5784, 0.3363], ["O", 0.0002, 0.9207, 0.2649], ["O", 0.1563, 0.0871, 0.8798], ["Sc", 0.3478, 0.3376, 0.5935], ["O", 0.7546, 0.1188, 0.698], ["Sc", 0.3248, 0.6382, 0.6561], ["Sc", 0.1983, 0.4989, 0.5362], ["Sc", 0.7068, 0.8458, 0.435], ["O", 0.5301, 0.3307, 0.32], ["O", 0.3818, 0.6792, 0.5692], ["O", 0.9788, 0.3625, 0.611], ["Sc", 0.2228, 0.6346, 0.2951], ["Sc", 0.5863, 0.0304, 0.4408], ["Sc", 0.1268, 0.789, 0.651], ["O", 0.9075, 0.1432, 0.2934], ["Sc", 0.685, 0.9404, 0.5609], ["Sc", 0.167, 0.1166, 0.6929], ["O", 0.2504, 0.8624, 0.8114], ["O", 0.9047, 0.3359, 0.7491], ["O", 0.7941, 0.2447, 0.4049], ["Sc", 0.6035, 0.9185, 0.6944], ["O", 0.3224, 0.0091, 0.2868], ["Sc", 0.2192, 0.2639, 0.8306], ["O", 0.2056, 0.5476, 0.727], ["O", 0.8531, 0.1174, 0.5745], ["Sc", 0.1554, 0.9777, 0.5405], ["Sc", 0.1231, 0.6753, 0.4269], ["O", 0.4536, 0.7689, 0.8435], ["O", 0.0197, 0.7399, 0.3686], ["Sc", 0.4714, 0.2986, 0.737], ["Sc", 0.3455, 0.1696, 0.3347], ["O", 0.3676, 0.4433, 0.816], ["Sc", 0.6472, 0.4255, 0.6044], ["O", 0.3403, 0.2905, 0.6768], ["O", 0.262, 0.6405, 0.4673], ["Sc", 0.858, 0.7626, 0.5384], ["O", 0.6737, 0.8321, 0.6371], ["O", 0.7578, 0.4894, 0.3731], ["Sc", 0.5024, 0.6236, 0.5227], ["O", 0.8007, 0.4131, 0.6519], ["O", 0.8351, 0.6961, 0.4544], ["O", 0.5807, 0.8945, 0.3749], ["Sc", 0.1315, 0.8667, 0.3003], ["O", 0.3569, 0.3361, 0.391], ["O", 0.2912, 0.78, 0.3639], ["Sc", 0.926, 0.5626, 0.3171], ["Sc", 0.9864, 0.8713, 0.4156], ["O", 0.2722, 0.1514, 0.4881], ["O", 0.1282, 0.6197, 0.6116], ["O", 0.7523, 0.0338, 0.4732], ["Sc", 0.9447, 0.3608, 0.8344], ["O", 0.8993, 0.508, 0.824], ["O", 0.6981, 0.786, 0.5225], ["O", 0.1906, 0.9473, 0.7083], ["O", 0.8393, 0.3709, 0.2914], ["O", 0.0958, 0.2667, 0.3795], ["O", 0.7715, 0.6826, 0.7347], ["O", 0.7685, 0.3041, 0.5378], ["O", 0.0092, 0.6347, 0.7179], ["O", 0.4913, 0.1211, 0.3945], ["O", 0.0112, 0.8193, 0.5973], ["O", 0.9886, 0.9403, 0.497], ["Sc", 0.9351, 0.5018, 0.5727], ["Sc", 0.7781, 0.2186, 0.6208], ["O", 0.9873, 0.7938, 0.8254], ["Sc", 0.4613, 0.2012, 0.4801], ["O", 0.5459, 0.9932, 0.7748], ["Sc", 0.6815, 0.1934, 0.7614], ["O", 0.2906, 0.1678, 0.7787], ["Sc", 0.8717, 0.2361, 0.488], ["Sc", 0.7954, 0.5032, 0.4618], ["O", 0.0403, 0.193, 0.686], ["O", 0.5896, 0.3976, 0.4631], ["O", 0.7989, 0.5623, 0.5543], ["O", 0.2325, 0.4248, 0.6119], ["Sc", 0.038, 0.0865, 0.3196], ["H", 0.6708, 0.7532, 0.257], ["H", 0.0935, 0.3784, 0.235], ["H", 0.9296, 0.8805, 0.2359], ["H", 0.4794, 0.7849, 0.2497], ["H", 0.3913, 0.8037, 0.8441], ["H", 0.1885, 0.5851, 0.8845], ["H", 0.073, 0.0526, 0.9014], ["H", 0.7567, 0.8107, 0.9022]]}, "definitions": "The barrier for holes is the channel's valence edge less the insulator's, and that for electrons is the insulator's conduction edge less the channel's. By our own rule, the glass's valence edge passes over one filled level for every 20 anions, which in oxides usually puts it 0.2 to 0.7 eV under the highest, and with nitrogen can put it further. Its conduction edge passes over up to as many empty levels that are spread over fewer than ten atoms.", "run_times": ["r²SCAN and HSE06 on the channel in our DFT code, 2 runs (3 to 12 atoms): 10 to 58 s each on 16 vCPUs (AMD EPYC).", "melt, quench and vibrations of the glass with PET-MAD, 6 runs (105 atoms): 959 to 2,937 s each on 4 vCPUs (AMD EPYC, Intel Xeon).", "r²SCAN relaxation of the glass in our DFT code, 6 runs (105 atoms): 75 to 466 s each on 16 vCPUs (AMD EPYC, Intel Xeon).", "levels of the glass in our DFT code, once with HSE06 and twice with dielectric-dependent PBE0, 6 runs (105 atoms): 253 to 497 s each on 16 vCPUs (AMD EPYC).", "melt and quench of the film with PET-MAD, 16 runs (137 atoms): 1,564 to 3,142 s each on 4 vCPUs (AMD EPYC).", "relaxation of the sheet on the film with PET-MAD and D3, 16 runs (173 atoms): 269 to 439 s each on 4 vCPUs (AMD EPYC, Intel Xeon).", "r²SCAN+rVV10 relaxation of the stack in our DFT code, 16 runs (173 atoms): 77 to 180 s each on 16 vCPUs (AMD EPYC, Intel Xeon)."]}